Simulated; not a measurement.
{"series": "TiCl4* + H* → TiCl3* + HCl*, on the clean faces of conductors", "what_changes": "the face", "about": "These values are gathered from the members' own records, and the series may have further members that aren't given here. A pair of members is compared in the methods that have both. The methods disagree on it if two put it in opposite orders, each by more than any stated margin, and it's otherwise too close to tell if one is within that margin. Signs are counted likewise. A percentage is null where the mean size is within the margin. Agreement between methods doesn't show that they're right.", "quantities": [{"quantity": "the reaction's energy, in eV", "methods_and_checks": ["Plane-wave PAW DFT. rev-vdW-DF2 made the structures and vibrations, from starts that learned potentials proposed, and r²SCAN+rVV10, optB88-vdW and RPBE are single points on those structures. optB88-vdW is close kin to rev-vdW-DF2, so their agreement shows little, and RPBE has no dispersion, so it binds large fragments too weakly. A star marks what is adsorbed. Each fragment is alone in its cell on a clean face, where a film that grows is crowded and rough. Energies are electronic, with no zero-point energy unless they say so. Against 9 binding energies of H, O and small molecules on Ru, Rh and Ir, derived from measurements, the mean absolute error was 0.33 eV (29% of the mean size) in rev-vdW-DF2, 0.49 (43%) in r²SCAN+rVV10, 0.33 (29%) in optB88-vdW and 0.29 (25%) in RPBE. In rev-vdW-DF2, all of them were too strong. RPBE's error is mostly that of NH₃ and two alkanes, which it binds too weakly or not at all. In rev-vdW-DF2, 7 differences between them of over 0.2 eV (0.61 on average) were 25% off, and 100% had the right sign. So rev-vdW-DF2 missed our pass mark (0.2 eV and 25%, with differences under 50% off and 85% right in sign). Trends between faces are barely tested. No measured case had a halogen, a precursor or a large ligand, or was on Mo or a compound. In all 26 whole reactions that were checked against tabulated enthalpies (of metal halides, carbonyls and RuO₄), all four methods put the way from the gaseous precursor to the film too far uphill, by a mean 1.6 to 1.9 eV a molecule (47% to 57% of the mean size). Their spread doesn't show this error, and how it's shared among the steps is unknown."], "members": [{"member": "Al₃Ti(110)", "note": "TiCl3* has a moment in r²SCAN+rVV10 that differs from rev-vdW-DF2's by over 2 μB, so that energy may include the slab's own magnetism.", "rev-vdW-DF2": 1.73, "r²SCAN+rVV10": 1.73, "optB88-vdW": 1.76, "RPBE": 1.32}, {"member": "C49-TiSi₂(021)", "note": "TiCl4* is taken as it lands from the gas, with no full bond from its Ti to the slab. A form with one may be much lower, and may be the one in which it lands on another face. TiCl3* moves an atom of the slab by 1.33 Å, so it doesn't simply lie on the face as that was cut.", "rev-vdW-DF2": 0.27, "r²SCAN+rVV10": 0.31, "optB88-vdW": 0.34, "RPBE": 0.97}, {"member": "C54-TiSi₂(111)", "rev-vdW-DF2": 0.98, "r²SCAN+rVV10": 1.06, "optB88-vdW": 0.95, "RPBE": 0.42}, {"member": "TiSi(210)", "rev-vdW-DF2": 1.1, "r²SCAN+rVV10": 1.1, "optB88-vdW": 1.12, "RPBE": 0.85}, {"member": "Ti₅Si₃(0001)", "note": "TiCl4* has no spin in r²SCAN+rVV10, which would make the slab a stronger magnet. Its energy includes rev-vdW-DF2's change with spin less the clean slab's, of -0.01 eV. TiCl4* had the program's warning on its electronic state: unconfirmed state. H* has no spin in r²SCAN+rVV10, which would make the slab a stronger magnet. Its energy includes rev-vdW-DF2's change with spin less the clean slab's, of -0.03 eV. H* had the program's warning on its electronic state: changed order, unconfirmed state. TiCl3* has no spin in r²SCAN+rVV10, which would make the slab a stronger magnet. Its energy includes rev-vdW-DF2's change with spin less the clean slab's, of -0.03 eV. TiCl3* had the program's warning on its electronic state: changed order, unconfirmed state. HCl* has no spin in r²SCAN+rVV10, which would make the slab a stronger magnet. Its energy includes rev-vdW-DF2's change with spin less the clean slab's, of -0.01 eV. HCl* had the program's warning on its electronic state: unconfirmed state.", "rev-vdW-DF2": 1.4, "r²SCAN+rVV10": 1.51, "optB88-vdW": 1.5, "RPBE": 1.36}, {"member": "γ-TiAl(110)", "note": "TiCl3* has a moment, but r²SCAN+rVV10 would make the whole slab a magnet. So that method ran without spin, and its energy includes rev-vdW-DF2's change with spin, of -0.01 eV. TiCl3* has a moment in RPBE that differs from rev-vdW-DF2's by over 2 μB, so that energy may include the slab's own magnetism.", "rev-vdW-DF2": 2.12, "r²SCAN+rVV10": 2.31, "optB88-vdW": 2.16, "RPBE": 1.73}]}, {"quantity": "the barrier, as the rise from the reactants to the highest of them, the top and the products, in eV"}]}